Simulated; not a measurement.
{"formula": "Cs2Se3", "space_group": "Cmc2_1", "property": "large polarons", "method": {"name": "r²SCAN+rVV10, by Fröhlich's model and Feynman's solution of it, from the band masses, the Born charges and the vibrations at Γ, with the response to a field in r²SCAN", "program": "dft", "known_error": "In our tests on six simple semiconductors and halides, the electrons' coupling lay within 20% of the value that follows from measurements in five (listed by Devreese, arXiv:cond-mat/0004497) and was half of it in CuCl (whose measured phonon we took from memory), and holes, edges of d or f bands and compounds of Pb, Bi or Po weren't tested."}, "notes": ["Spin–orbit coupling is left out. Where an edge is made of the levels of Se, other than s levels, it can change that carrier's mass severalfold, and the other values change with the mass.", "Masses are in electron masses, at the polar phonons' energy from each band edge, and α is the Fröhlich coupling. The model leaves out short-range forces, which can trap a carrier whatever its α.", "Here k is in the reciprocal vectors of the cell that is given."], "caution": "Some of these results are doubtful; see the notes after them.", "values": {"electron_frohlich_coupling": null, "electron_polaron_binding_meV": null, "electron_polaron_mass_m_e": null, "hole_frohlich_coupling": null, "hole_polaron_binding_meV": null, "hole_polaron_mass_m_e": null, "mean_longitudinal_polar_phonon_meV": null}, "structure": {"cell": {"a": 7.907, "b": 11.497, "c": 8.147}, "sites": [["Cs", "4a", 0, 0.076, 0], ["Cs", "4a", 0, 0.4052, 0.2213], ["Se", "4a", 0, 0.2877, 0.6777], ["Se", "8b", 0.2375, 0.3328, 0.8463]], "relaxed_in": "r²SCAN+rVV10", "starting_structure": "a measured one from the Crystallography Open Database"}, "ground_state": {"method": "r²SCAN+rVV10", "program": "dft", "energy_above_hull_meV_per_atom": 0, "magnetic_order": "none"}, "notes_on_the_results": {"notes": ["A polar vibration is so soft that the coupling depends on small errors in the forces. The lowest polar one lies at 28 cm⁻¹, and its kinetic energy is 57% Cs and 43% Se. Adding (2.5 meV)² to the square of each vibration's energy changes the coupling by more than our limit of 8%.", "ε∞ is 4.76 and ε₀ is 7.47, and 1/ε∞ − 1/ε₀, as a mean over directions, is 0.0768. The longitudinal polar modes that screen most lie between 7 and 30 meV. One mean stands for them only roughly. Of all this, only ε∞ counts as a value.", "Electrons, at the zone-boundary point k = (0, 1, 0): the conductivity mass is 0.50, and α uses ⟨√m⟩² = 0.62. Summed over the polar modes, α is 2.11, and with a mean phonon of 12 meV the length √(ħ/2mω) is 22.3 Å. The polaron is bound by 27.0 meV, and its mass is 0.85. With the band's anisotropy, the coupling is taken to add to the polaron's mass as α = 2.64 would in a round band. By direction and band, the masses run from about 0.26 to 3.3 or more, so one mass stands for them only roughly. None of these numbers for the electrons counts as a value, since they rest on that soft vibration.", "Holes, at a point near k = (0.66, 0, 0): the conductivity mass is 2.1, and α uses ⟨√m⟩² = 2.2. Summed over the polar modes, α is 4.01, and with a mean phonon of 12 meV the length √(ħ/2mω) is 11.7 Å. The polaron is bound by 52.4 meV, and its mass is 6.0. By direction and band, the masses run from about 1.4 to 5.5 or more, so one mass stands for them only roughly. None of these numbers for the holes counts as a value, since they rest on that soft vibration.", "With so narrow a calculated gap, ε∞ and a light band's mass can be far off, and the polarons' values with them.", "The remaining notes are on the crystal's structure and ground state.", "At its size, the gap in r²SCAN+rVV10 is typically 20 to 40% too narrow, by our tests, and can be under half the real one."]}, "run_times": {"this_property": ["r²SCAN+rVV10 finite-difference Γ-point phonons with their ground state (10 atoms, 60 k-points): 7 s on one H100 GPU.", "r²SCAN DFPT permittivity and Born charges with their ground state (10 atoms, 60 k-points, further k-points of its own for the field's response): 72 s on 4 vCPUs (AMD EPYC 9R45).", "r²SCAN+rVV10 single point with band energies, 2 runs (10 atoms, 36 k-points): 11 s (bands at 56 k-points) and 29 s (bands at 99 k-points) on 16 vCPUs (Intel Xeon).", "r²SCAN+rVV10 single point with band energies (10 atoms, 36 k-points, bands at 1 k-point): 10 s on 4 vCPUs (AMD EPYC).", "Together these used 16 vCPU-minutes and 7 s of an H100."]}}